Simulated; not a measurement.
{"formula": "Pd2InF8", "space_group": "C2/m", "property": "lattice thermal conductivity", "of": {"temperature_K": 300}, "method": {"name": "harmonic phonons by finite displacements in r²SCAN+rVV10", "program": "Our DFT code for the forces and phonopy 4.13 for the interpolation, with our own scripts for the force constants and sums", "known_error": "In our tests of r²SCAN, 11 of 136 crystals with a measured structure had an imaginary mode, and in 7 crystals whose lowest mode was at 20i to 73i cm⁻¹, VASP's lay within 9 cm⁻¹ of it."}, "notes": ["The electrons are smeared by 0.15 eV, which weakens any anomaly that comes from the Fermi surface.", "The k-points can move a metal's low modes far: in our tests a denser mesh raised one by half in one metal, and made a large imaginary one real in another.", "The spectrum is that of this magnetic state, and weak moments that the real metal lacks could hide an instability.", "Wavevectors q are in the reciprocal axes of the conventional cell.", "The remaining notes are on the crystal's structure and ground state.", "Without a U, r²SCAN+rVV10 can turn an insulating oxide or halide with moments into a metal.", "r²SCAN+rVV10 can give a metal moments that are too large, or that the real one lacks, and can choose the wrong order."], "caution": "Some of these results are doubtful; see the notes after them.", "structure": {"cell": {"a": 8.987, "b": 6.811, "c": 4.84, "beta": 99.92}, "sites": [["Pd", "4i", 0.3722, 0, 0.7388], ["In", "2a", 0, 0, 0], ["F", "4i", 0.1511, 0, 0.726], ["F", "4i", 0.4103, 0, 0.2507], ["F", "8j", 0.129, 0.2101, 0.2479]], "relaxed_in": "r²SCAN+rVV10", "starting_structure": "a calculated one from the Alexandria database"}, "values": {"conductivity_W_per_m_K": null}, "ground_state": {"method": "r²SCAN+rVV10", "program": "our DFT code", "energy_above_hull_meV_per_atom": 85, "magnetic_order": "antiferromagnetic"}, "notes_on_the_results": {"notes": ["No conductivity was calculated, since the Boltzmann equation needs every phonon to be real.", "The imaginary modes weren't calculated again with more k-points, although too few can make one where the bands are steep.", "There are imaginary modes at 3 of the 6 wavevectors that were calculated. The lowest calculated mode is 118i cm⁻¹ at q = (1, 0, 1/2). It has 97% of its kinetic energy on F, and moves the atoms mostly along c. F moves furthest. So in r²SCAN the crystal would distort at 0 K, but that functional can invent such a mode in a magnetic metal. In our test it gave a stable ferromagnet (hcp Co) a mode of about 250i cm⁻¹ in two codes, where PBEsol has a real one at 266 cm⁻¹."]}, "run_times": {"this_property": ["Our DFT code, r²SCAN+rVV10 single point, 92 runs (spin-polarised): from 23 s (22 atoms, 240 k-points) to 2.0 min (44 atoms, 120 k-points) on 16 vCPUs (AMD EPYC), summing to 2.0 h.", "phonopy, phonon spectrum and thermal properties from given force constants (11 atoms): 2 s on 4 vCPUs (AMD EPYC).", "phonopy, phonon density of states from given force constants (11 atoms): 1 s on 4 vCPUs (AMD EPYC).", "Together these used 32 vCPU-hours."]}}